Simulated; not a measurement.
{"formula": "Ni6Rh2Zn", "space_group": "C2/m", "property": "magnetic moments under pressure", "method": {"name": "r²SCAN, from cells of slightly less and more volume with the shape and atoms relaxed, at 0 K", "program": "dft", "known_error": "In our tests of r²SCAN on three strongly magnetic metals, the net moment's fall with pressure was within 12% of the measured one in two of them, but three times too small in YFe₂, and in 29 crystals whose d ln m/d ln V was 1 or more, another meta-GGA found no magnetic order in half, and typically differed by a factor of two in the rest."}, "notes": ["The remaining notes are on the crystal's structure and ground state.", "r²SCAN can give a metal moments that are too large, or that the real one lacks, and can choose the wrong order."], "caution": "The crystal's structure or ground state is in some doubt; see the notes after the results.", "values": {"log_moment_slope_with_log_volume": 0.81, "hydrostatic_bulk_modulus_GPa": 212}, "structure": {"cell": {"a": 8.056, "b": 3.583, "c": 7.657, "beta": 108.72}, "sites": [["Ni", "4i", 0.0024, 0, 0.3397], ["Ni", "4i", 0.3353, 0, 0.1127], ["Ni", "4i", 0.3372, 0, 0.4451], ["Rh", "4i", 0.3276, 0, 0.7711], ["Zn", "2a", 0, 0, 0]], "relaxed_in": "r²SCAN", "starting_structure": "a calculated one from the Alexandria database"}, "ground_state": {"method": "r²SCAN", "program": "dft", "energy_above_hull_meV_per_atom": 41, "magnetic_order": "ferromagnetic"}, "notes_on_the_results": {"notes": ["With 2% less and more volume (steps of 0.02 in ln V), and the shape and atoms relaxed, in the same magnetic order, the pressure changes by +4.46 and −4.04 GPa, which is a bulk modulus of 212 GPa. Each 1% of volume changes a by 0.33%, b by 0.33% and c by 0.34%, and the angles too.", "The integral of the spin density's size, which is 0.79 μB per atom, changes by −1.65% when squeezed and by +1.59% when stretched, so d ln m/d ln V is 0.81. The net moment changes by −0.075 and +0.070 μB per formula unit.", "The remaining notes are on the crystal's structure and ground state.", "The ground state leaves out spin–orbit coupling, which is strong on Rh, and can change or remove the moments, and with them the order and any gap."]}, "run_times": {"this_property": ["r²SCAN relaxation in a fixed cell, 9 runs (9 atoms, 864 k-points, spin-polarised): from 17 s (2 steps) to 90 s (3 steps) on 16 vCPUs, summing to 7.7 min."]}}